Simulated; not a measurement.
{"material": "amorphous Al₀.₆Be₀.₄O₁.₃ on 4H-SiC", "family": "amorphous insulators on GaN and silicon carbide", "design": {"channel": "4H-SiC", "host": "Al", "guest": "Be", "share": 0.4, "nitrogen": 0}, "what": "one periodic stack of amorphous Al₀.₆Be₀.₄O₁.₃ and 4H-SiC(0001), with two interfaces", "formula": "Al32Be21C120H24O81Si120", "method": "Quenched from the melt with the learned potential PET-MAD, and partly relaxed in r²SCAN with the channel's inner planes held. The barriers use this stack's line-up, HSE06 edges for the channel, and dielectric-dependent PBE0 edges for the vibrating glass. The channel is two mirrored halves, whose backs are capped with hydrogen and face each other across a gap.", "check_against_measurements": {"summary": "Barriers for holes were compared with 18 photoemission values from three groups, mostly of simple oxides on GaN. A change of insulator within one group's values was 0.63 eV off, against 1.03 eV for predicting no change, but among the metal oxides alone it was hardly better than predicting no change. Barriers for electrons failed the same check (1.6 eV off, no better than no change), and oxynitrides, the interface's own dipole and the other properties are unchecked.", "properties": {"barrier for holes": {"bar": "missed, with an error in a change of 0.63 eV, where 0.5 was allowed and predicting no change gives 1.03", "least_change_taken_as_resolved": "0.65 eV"}}, "failed": {"barrier for electrons": "an error in a change of 1.63 eV, against a bar of 0.50 and 1.60 for predicting no change"}}, "known_limit": "Against 12 measured cases on GaN and SiC, ten of this method's conduction edges were within about 0.8 eV, as often high as low. MgO's was about 3 eV too low, and that of an oxide of Al and Ti 1.5 eV too high. So a change in the barrier for electrons between insulators was no better than predicting none.", "caveats": ["By our own rule, a cell is partly crystallised if its cations' strongest Bragg peak is over half a perfect crystal's. Glassy ones have 0.15 to 0.4 of it, and some lie between.", "The hybrid's gaps of these glasses can miss those of real films by about 2 eV either way. Silica's is 9.9 eV against a measured 8.9 (Afanas'ev and Stesmans, 2000), and MgO's barriers on GaN are 2.3 eV for holes and 0.1 for electrons, against a measured 1.2 and 2.8 (Supardan and colleagues, 2019)."], "against_photoemission": "This very pair wasn't compared. In the check's Al₂O₃ on 4H-SiC, the insulator's conduction edge over the channel's valence edge is 0.82 eV below one group's measured value, and the barrier for holes is 0.71 eV above one group's measured value. This design may miss by another amount.", "quench_ps": 14.4, "partly_crystallised": false, "strongest_bragg_peak_of_the_cations": 0.161, "barriers_ev": {"electrons": 1.726, "holes": 2.787}, "r2scan_gap_at_one_k_point_ev": 2.96, "largest_force_left_ev_angstrom": 0.061, "structure_from_learned_potential": {"lattice_angstrom": [[9.228, 5.328, 0.0], [-9.228, 5.328, 0.0], [0.0, 0.0, 44.398]], "sites_fractional": [["Si", 0.9919, 0.4978, 0.6179], ["Si", 0.1667, 0.838, 0.62], ["Si", 0.9998, 0.0017, 0.6175], ["Si", 0.1591, 0.3324, 0.6176], ["Si", 0.3316, 0.6638, 0.6185], ["Si", 0.3306, 0.1692, 0.6163], ["Si", 0.5, 0.5026, 0.6154], ["Si", 0.6702, 0.837, 0.6178], ["Si", 0.4984, 0.0014, 0.6173], ["Si", 0.6581, 0.3304, 0.6157], ["Si", 0.8304, 0.6658, 0.6171], ["Si", 0.8276, 0.1704, 0.6159], ["C", 0.1632, 0.6677, 0.6056], ["C", 0.3305, 0.0007, 0.6036], ["C", 0.1632, 0.1676, 0.6031], ["C", 0.3292, 0.4973, 0.6033], ["C", 0.4995, 0.8329, 0.6044], ["C", 0.4959, 0.3341, 0.6019], ["C", 0.6667, 0.6702, 0.6027], ["C", 0.8338, 0.0044, 0.6038], ["C", 0.6626, 0.1674, 0.6017], ["C", 0.828, 0.4987, 0.603], ["C", 0.9991, 0.834, 0.6042], ["C", 0.9961, 0.3351, 0.6028], ["Si", 0.166, 0.6673, 0.5616], ["Si", 0.3324, 0.9996, 0.5609], ["Si", 0.1659, 0.1668, 0.5605], ["Si", 0.3323, 0.4993, 0.5607], ["Si", 0.4999, 0.833, 0.5612], ["Si", 0.4992, 0.3331, 0.5598], ["Si", 0.6668, 0.6676, 0.5603], ["Si", 0.8334, 0.0006, 0.5606], ["Si", 0.666, 0.1668, 0.5599], ["Si", 0.8326, 0.4997, 0.5604], ["Si", 0.0003, 0.8335, 0.561], ["Si", 0.9995, 0.3339, 0.5604], ["C", 0.1667, 0.5, 0.5465], ["C", 0.3333, 0.8333, 0.5465], ["C", 0.1667, 1.0, 0.5465], ["C", 0.3333, 0.3333, 0.5465], ["C", 0.5, 0.6667, 0.5465], ["C", 0.5, 0.1667, 0.5465], ["C", 0.6667, 0.5, 0.5465], ["C", 0.8333, 0.8333, 0.5465], ["C", 0.6667, 1.0, 0.5465], ["C", 0.8333, 0.3333, 0.5465], ["C", 0.0, 0.6667, 0.5465], ["C", 0.0, 0.1667, 0.5465], ["Si", 0.1667, 0.5, 0.5038], ["Si", 0.3333, 0.8333, 0.5038], ["Si", 0.1667, 1.0, 0.5038], ["Si", 0.3333, 0.3333, 0.5038], ["Si", 0.5, 0.6667, 0.5038], ["Si", 0.5, 0.1667, 0.5038], ["Si", 0.6667, 0.5, 0.5038], ["Si", 0.8333, 0.8333, 0.5038], ["Si", 0.6667, 1.0, 0.5038], ["Si", 0.8333, 0.3333, 0.5038], ["Si", 0.0, 0.6667, 0.5038], ["Si", 0.0, 0.1667, 0.5038], ["C", 0.1667, 0.6667, 0.4896], ["C", 0.3333, 0.0, 0.4896], ["C", 0.1667, 0.1667, 0.4896], ["C", 0.3333, 0.5, 0.4896], ["C", 0.5, 0.8333, 0.4896], ["C", 0.5, 0.3333, 0.4896], ["C", 0.6667, 0.6667, 0.4896], ["C", 0.8333, 0.0, 0.4896], ["C", 0.6667, 0.1667, 0.4896], ["C", 0.8333, 0.5, 0.4896], ["C", 0.0, 0.8333, 0.4896], ["C", 0.0, 0.3333, 0.4896], ["Si", 0.1667, 0.6667, 0.4471], ["Si", 0.3333, 0.0, 0.4471], ["Si", 0.1667, 0.1667, 0.4471], ["Si", 0.3333, 0.5, 0.4471], ["Si", 0.5, 0.8333, 0.4471], ["Si", 0.5, 0.3333, 0.4471], ["Si", 0.6667, 0.6667, 0.4471], ["Si", 0.8333, 0.0, 0.4471], ["Si", 0.6667, 0.1667, 0.4471], ["Si", 0.8333, 0.5, 0.4471], ["Si", 0.0, 0.8333, 0.4471], ["Si", 0.0, 0.3333, 0.4471], ["C", 1.0, 0.5, 0.4331], ["C", 0.1667, 0.8333, 0.4331], ["C", 0.0, 0.0, 0.4331], ["C", 0.1667, 0.3333, 0.4331], ["C", 0.3333, 0.6667, 0.4331], ["C", 0.3333, 0.1667, 0.4331], ["C", 0.5, 0.5, 0.4331], ["C", 0.6667, 0.8333, 0.4331], ["C", 0.5, 1.0, 0.4331], ["C", 0.6667, 0.3333, 0.4331], ["C", 0.8333, 0.6667, 0.4331], ["C", 0.8333, 0.1667, 0.4331], ["Si", 1.0, 0.5, 0.3904], ["Si", 0.1667, 0.8333, 0.3904], ["Si", 0.0, 0.0, 0.3904], ["Si", 0.1667, 0.3333, 0.3904], ["Si", 0.3333, 0.6667, 0.3904], ["Si", 0.3333, 0.1667, 0.3904], ["Si", 0.5, 0.5, 0.3904], ["Si", 0.6667, 0.8333, 0.3904], ["Si", 0.5, 1.0, 0.3904], ["Si", 0.6667, 0.3333, 0.3904], ["Si", 0.8333, 0.6667, 0.3904], ["Si", 0.8333, 0.1667, 0.3904], ["C", 0.1667, 0.6667, 0.3762], ["C", 0.3333, 0.0, 0.3762], ["C", 0.1667, 0.1667, 0.3762], ["C", 0.3333, 0.5, 0.3762], ["C", 0.5, 0.8333, 0.3762], ["C", 0.5, 0.3333, 0.3762], ["C", 0.6667, 0.6667, 0.3762], ["C", 0.8333, 0.0, 0.3762], ["C", 0.6667, 0.1667, 0.3762], ["C", 0.8333, 0.5, 0.3762], ["C", 0.0, 0.8333, 0.3762], ["C", 0.0, 0.3333, 0.3762], ["H", 0.1667, 0.6667, 0.3521], ["H", 0.3333, 0.0, 0.3521], ["H", 0.1667, 0.1667, 0.3521], ["H", 0.3333, 0.5, 0.3521], ["H", 0.5, 0.8333, 0.3521], ["H", 0.5, 0.3333, 0.3521], ["H", 0.6667, 0.6667, 0.3521], ["H", 0.8333, 0.0, 0.3521], ["H", 0.6667, 0.1667, 0.3521], ["H", 0.8333, 0.5, 0.3521], ["H", 0.0, 0.8333, 0.3521], ["H", 0.0, 0.3333, 0.3521], ["Si", 0.0014, 0.509, 0.0005], ["Si", 0.1647, 0.8349, 0.9997], ["Si", 0.0041, 0.0054, 0.0005], ["Si", 0.1681, 0.3382, 0.0001], ["Si", 0.3338, 0.6713, 0.9991], ["Si", 0.3333, 0.1715, 0.0003], ["Si", 0.501, 0.5069, 0.9999], ["Si", 0.6756, 0.8391, 0.9993], ["Si", 0.4987, 0.0067, 0.9975], ["Si", 0.6715, 0.3369, 0.0015], ["Si", 0.8297, 0.6659, 0.0014], ["Si", 0.8308, 0.1691, 0.9983], ["C", 0.1684, 0.6717, 0.0145], ["C", 0.3319, 0.0018, 0.0135], ["C", 0.1678, 0.1708, 0.0146], ["C", 0.3344, 0.5049, 0.0141], ["C", 0.5045, 0.8397, 0.0114], ["C", 0.5025, 0.3383, 0.0133], ["C", 0.6671, 0.6708, 0.0151], ["C", 0.8378, 0.0071, 0.0137], ["C", 0.6658, 0.1674, 0.0138], ["C", 0.8349, 0.5037, 0.0156], ["C", 0.9989, 0.8354, 0.0137], ["C", 0.998, 0.3374, 0.0126], ["Si", 0.1671, 0.6676, 0.0568], ["Si", 0.3332, 0.9999, 0.0563], ["Si", 0.1667, 0.1672, 0.0569], ["Si", 0.3337, 0.5011, 0.0565], ["Si", 0.5009, 0.8347, 0.0556], ["Si", 0.5004, 0.3343, 0.0565], ["Si", 0.6664, 0.6674, 0.0571], ["Si", 0.8341, 0.0015, 0.0565], ["Si", 0.6664, 0.1662, 0.0565], ["Si", 0.8337, 0.5006, 0.0574], ["Si", 0.0, 0.8337, 0.0567], ["Si", 0.9992, 0.3338, 0.0561], ["C", 0.1667, 0.5, 0.0708], ["C", 0.3333, 0.8333, 0.0708], ["C", 0.1667, 1.0, 0.0708], ["C", 0.3333, 0.3333, 0.0708], ["C", 0.5, 0.6667, 0.0708], ["C", 0.5, 0.1667, 0.0708], ["C", 0.6667, 0.5, 0.0708], ["C", 0.8333, 0.8333, 0.0708], ["C", 0.6667, 1.0, 0.0708], ["C", 0.8333, 0.3333, 0.0708], ["C", 0.0, 0.6667, 0.0708], ["C", 0.0, 0.1667, 0.0708], ["Si", 0.1667, 0.5, 0.1134], ["Si", 0.3333, 0.8333, 0.1134], ["Si", 0.1667, 1.0, 0.1134], ["Si", 0.3333, 0.3333, 0.1134], ["Si", 0.5, 0.6667, 0.1134], ["Si", 0.5, 0.1667, 0.1134], ["Si", 0.6667, 0.5, 0.1134], ["Si", 0.8333, 0.8333, 0.1134], ["Si", 0.6667, 1.0, 0.1134], ["Si", 0.8333, 0.3333, 0.1134], ["Si", 0.0, 0.6667, 0.1134], ["Si", 0.0, 0.1667, 0.1134], ["C", 0.1667, 0.6667, 0.1276], ["C", 0.3333, 0.0, 0.1276], ["C", 0.1667, 0.1667, 0.1276], ["C", 0.3333, 0.5, 0.1276], ["C", 0.5, 0.8333, 0.1276], ["C", 0.5, 0.3333, 0.1276], ["C", 0.6667, 0.6667, 0.1276], ["C", 0.8333, 0.0, 0.1276], ["C", 0.6667, 0.1667, 0.1276], ["C", 0.8333, 0.5, 0.1276], ["C", 0.0, 0.8333, 0.1276], ["C", 0.0, 0.3333, 0.1276], ["Si", 0.1667, 0.6667, 0.1701], ["Si", 0.3333, 0.0, 0.1701], ["Si", 0.1667, 0.1667, 0.1701], ["Si", 0.3333, 0.5, 0.1701], ["Si", 0.5, 0.8333, 0.1701], ["Si", 0.5, 0.3333, 0.1701], ["Si", 0.6667, 0.6667, 0.1701], ["Si", 0.8333, 0.0, 0.1701], ["Si", 0.6667, 0.1667, 0.1701], ["Si", 0.8333, 0.5, 0.1701], ["Si", 0.0, 0.8333, 0.1701], ["Si", 0.0, 0.3333, 0.1701], ["C", 1.0, 0.5, 0.1842], ["C", 0.1667, 0.8333, 0.1842], ["C", 0.0, 0.0, 0.1842], ["C", 0.1667, 0.3333, 0.1842], ["C", 0.3333, 0.6667, 0.1842], ["C", 0.3333, 0.1667, 0.1842], ["C", 0.5, 0.5, 0.1842], ["C", 0.6667, 0.8333, 0.1842], ["C", 0.5, 1.0, 0.1842], ["C", 0.6667, 0.3333, 0.1842], ["C", 0.8333, 0.6667, 0.1842], ["C", 0.8333, 0.1667, 0.1842], ["Si", 1.0, 0.5, 0.2268], ["Si", 0.1667, 0.8333, 0.2268], ["Si", 0.0, 0.0, 0.2268], ["Si", 0.1667, 0.3333, 0.2268], ["Si", 0.3333, 0.6667, 0.2268], ["Si", 0.3333, 0.1667, 0.2268], ["Si", 0.5, 0.5, 0.2268], ["Si", 0.6667, 0.8333, 0.2268], ["Si", 0.5, 1.0, 0.2268], ["Si", 0.6667, 0.3333, 0.2268], ["Si", 0.8333, 0.6667, 0.2268], ["Si", 0.8333, 0.1667, 0.2268], ["C", 0.1667, 0.6667, 0.2411], ["C", 0.3333, 0.0, 0.2411], ["C", 0.1667, 0.1667, 0.2411], ["C", 0.3333, 0.5, 0.2411], ["C", 0.5, 0.8333, 0.2411], ["C", 0.5, 0.3333, 0.2411], ["C", 0.6667, 0.6667, 0.2411], ["C", 0.8333, 0.0, 0.2411], ["C", 0.6667, 0.1667, 0.2411], ["C", 0.8333, 0.5, 0.2411], ["C", 0.0, 0.8333, 0.2411], ["C", 0.0, 0.3333, 0.2411], ["H", 0.1667, 0.6667, 0.2652], ["H", 0.3333, 0.0, 0.2652], ["H", 0.1667, 0.1667, 0.2652], ["H", 0.3333, 0.5, 0.2652], ["H", 0.5, 0.8333, 0.2652], ["H", 0.5, 0.3333, 0.2652], ["H", 0.6667, 0.6667, 0.2652], ["H", 0.8333, 0.0, 0.2652], ["H", 0.6667, 0.1667, 0.2652], ["H", 0.8333, 0.5, 0.2652], ["H", 0.0, 0.8333, 0.2652], ["H", 0.0, 0.3333, 0.2652], ["O", 0.9374, 0.83, 0.9137], ["Be", 0.1312, 0.2977, 0.7901], ["Be", 0.3902, 0.6965, 0.6854], ["O", 0.2527, 0.6749, 0.8494], ["O", 0.8001, 0.33, 0.6991], ["O", 0.0063, 0.0034, 0.9624], ["O", 0.9016, 0.1377, 0.8494], ["O", 0.0202, 0.1258, 0.7972], ["O", 0.6856, 0.373, 0.8596], ["O", 0.4787, 0.2517, 0.7069], ["O", 0.9983, 0.5381, 0.9634], ["O", 0.8145, 0.1805, 0.6533], ["Be", 0.1721, 0.765, 0.6867], ["O", 0.7896, 0.8158, 0.704], ["Be", 0.177, 0.0248, 0.6702], ["O", 0.5195, 0.5349, 0.9634], ["O", 0.2524, 0.9907, 0.8052], ["Al", 0.9223, 0.1537, 0.7422], ["O", 0.4122, 0.0518, 0.8606], ["Be", 0.4711, 0.6923, 0.7622], ["Al", 0.1511, 0.4813, 0.74], ["O", 0.514, 0.0185, 0.6532], ["O", 0.247, 0.009, 0.9146], ["Be", 0.2051, 0.9959, 0.7359], ["O", 0.8143, 0.4577, 0.9184], ["Be", 0.3433, 0.3542, 0.8314], ["O", 0.7146, 0.8407, 0.963], ["Al", 0.1637, 0.3462, 0.9264], ["Al", 0.4824, 0.3428, 0.6737], ["Al", 0.6841, 0.4242, 0.8208], ["O", 0.5083, 0.4525, 0.7514], ["Be", 0.2167, 0.3951, 0.6834], ["Al", 0.2952, 0.5771, 0.8227], ["O", 0.1165, 0.4372, 0.7013], ["O", 0.0132, 0.1801, 0.9151], ["Al", 0.8732, 0.1259, 0.8867], ["Be", 0.8373, 0.5177, 0.9506], ["Be", 0.4845, 0.5245, 0.9286], ["O", 0.9402, 0.8477, 0.8069], ["O", 0.8134, 0.385, 0.802], ["O", 0.332, 0.37, 0.6994], ["Be", 0.4227, 0.5186, 0.7226], ["O", 0.0471, 0.6625, 0.8116], ["O", 0.5391, 0.2116, 0.9135], ["O", 0.519, 0.5034, 0.6522], ["O", 0.3267, 0.1786, 0.6535], ["O", 0.737, 0.9147, 0.8104], ["O", 0.1511, 0.826, 0.9617], ["Al", 0.9982, 0.9702, 0.7764], ["O", 0.9618, 0.4776, 0.655], ["Be", 0.3709, 0.3259, 0.7693], ["O", 0.0113, 0.0048, 0.6552], ["Al", 0.6326, 0.4181, 0.7309], ["O", 0.6321, 0.6457, 0.9172], ["O", 0.1429, 0.4965, 0.9167], ["Al", 0.1698, 0.6553, 0.9421], ["Al", 0.8376, 0.4099, 0.8825], ["O", 0.3379, 0.5643, 0.7452], ["O", 0.6091, 0.2563, 0.7501], ["Be", 0.8882, 0.0654, 0.8204], ["O", 0.3016, 0.3398, 0.7983], ["O", 0.8096, 0.6434, 0.9643], ["O", 0.7024, 0.8414, 0.6548], ["Al", 0.2546, 0.91, 0.8827], ["O", 0.6788, 0.5766, 0.8063], ["Al", 0.5754, 0.8876, 0.7933], ["O", 0.1812, 0.0544, 0.7038], ["Al", 0.8527, 0.5317, 0.6799], ["O", 0.633, 0.314, 0.6533], ["O", 0.7036, 0.3486, 0.9651], ["O", 0.3287, 0.1707, 0.9639], ["O", 0.538, 0.2583, 0.808], ["O", 0.563, 0.0425, 0.803], ["O", 0.8155, 0.1504, 0.9604], ["Al", 0.8625, 0.0223, 0.9416], ["O", 0.6081, 0.0676, 0.7086], ["O", 0.323, 0.4708, 0.8497], ["Be", 0.7556, 0.8287, 0.7377], ["Al", 0.6762, 0.2181, 0.7843], ["Be", 0.6827, 0.6769, 0.9511], ["Al", 0.6585, 0.6683, 0.6794], ["Al", 0.7581, 0.7614, 0.8215], ["O", 0.1298, 0.45, 0.8036], ["O", 0.9172, 0.1408, 0.701], ["O", 0.7884, 0.5709, 0.7503], ["O", 0.1729, 0.8627, 0.6576], ["O", 0.1173, 0.8218, 0.8564], ["O", 0.0099, 0.6684, 0.7016], ["Be", 0.7073, 0.2062, 0.7287], ["Al", 0.7741, 0.7877, 0.896], ["O", 0.7738, 0.9555, 0.9059], ["O", 0.4035, 0.3058, 0.86], ["O", 0.6428, 0.7207, 0.76], ["O", 0.6757, 0.5101, 0.6955], ["O", 0.441, 0.7018, 0.8003], ["Be", 0.0917, 0.6642, 0.8451], ["Al", 0.001, 0.5007, 0.7934], ["O", 0.7877, 0.1856, 0.7571], ["O", 0.3305, 0.647, 0.6541], ["O", 0.3449, 0.4156, 0.9109], ["O", 0.8221, 0.6528, 0.654], ["Al", 0.1744, 0.5956, 0.8841], ["Al", 0.5098, 0.2361, 0.8746], ["Al", 0.9774, 0.6776, 0.7412], ["O", 0.7528, 0.7425, 0.8591], ["O", 0.5155, 0.8596, 0.7547], ["Al", 0.0803, 0.9168, 0.937], ["O", 0.0619, 0.8678, 0.7529], ["O", 0.1289, 0.3254, 0.6542], ["O", 0.3, 0.1867, 0.7496], ["Al", 0.8658, 0.9725, 0.6811], ["O", 0.3519, 0.995, 0.7385], ["O", 0.3157, 0.6739, 0.963], ["Al", 0.9563, 0.3163, 0.6797], ["Al", 0.0964, 0.846, 0.8179], ["Be", 0.658, 0.5887, 0.7695], ["O", 0.0859, 0.3039, 0.7544], ["Be", 0.3651, 0.4107, 0.8769], ["Al", 0.6486, 0.1656, 0.674], ["Be", 0.2928, 0.2149, 0.7143], ["O", 0.2248, 0.7553, 0.9059], ["O", 0.4996, 0.6508, 0.6987], ["O", 0.0476, 0.5604, 0.7551], ["O", 0.8792, 0.9761, 0.7501], ["Al", 0.4008, 0.0994, 0.9392], ["Al", 0.4486, 0.9175, 0.725], ["Al", 0.718, 0.2642, 0.9312], ["Be", 0.4377, 0.1614, 0.7385], ["O", 0.3182, 0.7787, 0.7009], ["Al", 0.4242, 0.0733, 0.8191], ["O", 0.4947, 0.032, 0.9607], ["O", 0.1727, 0.3391, 0.9644], ["O", 0.0017, 0.5269, 0.8664], ["O", 0.7935, 0.2334, 0.8971]]}, "structure_after_r2scan": {"lattice_angstrom": [[9.228, 5.328, 0.0], [-9.228, 5.328, 0.0], [0.0, 0.0, 44.398]], "sites_fractional": [["Si", 0.9929, 0.4947, 0.618], ["Si", 0.1679, 0.8343, 0.6197], ["Si", 0.0007, 0.9985, 0.6175], ["Si", 0.1597, 0.3291, 0.6175], ["Si", 0.3329, 0.6611, 0.6184], ["Si", 0.3311, 0.1659, 0.6162], ["Si", 0.5005, 0.4988, 0.6157], ["Si", 0.6705, 0.8337, 0.6179], ["Si", 0.4991, 0.9988, 0.6174], ["Si", 0.6593, 0.3272, 0.6158], ["Si", 0.8311, 0.6631, 0.6172], ["Si", 0.8282, 0.167, 0.616], ["C", 0.1641, 0.6645, 0.6056], ["C", 0.3313, 0.9981, 0.6035], ["C", 0.1639, 0.1649, 0.6031], ["C", 0.3302, 0.4946, 0.6034], ["C", 0.5002, 0.8308, 0.6043], ["C", 0.4968, 0.3311, 0.6019], ["C", 0.6668, 0.6669, 0.6028], ["C", 0.8345, 0.0015, 0.6039], ["C", 0.6636, 0.1646, 0.6017], ["C", 0.829, 0.4963, 0.6031], ["C", 0.9996, 0.8311, 0.6041], ["C", 0.9967, 0.3323, 0.6028], ["Si", 0.166, 0.6666, 0.5616], ["Si", 0.3326, 0.9992, 0.5609], ["Si", 0.166, 0.1664, 0.5606], ["Si", 0.3325, 0.4987, 0.5608], ["Si", 0.5002, 0.8327, 0.5613], ["Si", 0.4992, 0.3326, 0.5599], ["Si", 0.6667, 0.667, 0.5605], ["Si", 0.8336, 0.0003, 0.5608], ["Si", 0.6661, 0.1664, 0.56], ["Si", 0.8326, 0.4992, 0.5606], ["Si", 0.0003, 0.833, 0.5611], ["Si", 0.9995, 0.3334, 0.5605], ["C", 0.1667, 0.5, 0.5465], ["C", 0.3333, 0.8333, 0.5465], ["C", 0.1667, 1.0, 0.5465], ["C", 0.3333, 0.3333, 0.5465], ["C", 0.5, 0.6667, 0.5465], ["C", 0.5, 0.1667, 0.5465], ["C", 0.6667, 0.5, 0.5465], ["C", 0.8333, 0.8333, 0.5465], ["C", 0.6667, 1.0, 0.5465], ["C", 0.8333, 0.3333, 0.5465], ["C", 0.0, 0.6667, 0.5465], ["C", 0.0, 0.1667, 0.5465], ["Si", 0.1667, 0.5, 0.5038], ["Si", 0.3333, 0.8333, 0.5038], ["Si", 0.1667, 1.0, 0.5038], ["Si", 0.3333, 0.3333, 0.5038], ["Si", 0.5, 0.6667, 0.5038], ["Si", 0.5, 0.1667, 0.5038], ["Si", 0.6667, 0.5, 0.5038], ["Si", 0.8333, 0.8333, 0.5038], ["Si", 0.6667, 1.0, 0.5038], ["Si", 0.8333, 0.3333, 0.5038], ["Si", 0.0, 0.6667, 0.5038], ["Si", 0.0, 0.1667, 0.5038], ["C", 0.1667, 0.6667, 0.4896], ["C", 0.3333, 0.0, 0.4896], ["C", 0.1667, 0.1667, 0.4896], ["C", 0.3333, 0.5, 0.4896], ["C", 0.5, 0.8333, 0.4896], ["C", 0.5, 0.3333, 0.4896], ["C", 0.6667, 0.6667, 0.4896], ["C", 0.8333, 0.0, 0.4896], ["C", 0.6667, 0.1667, 0.4896], ["C", 0.8333, 0.5, 0.4896], ["C", 0.0, 0.8333, 0.4896], ["C", 0.0, 0.3333, 0.4896], ["Si", 0.1667, 0.6667, 0.4471], ["Si", 0.3333, 0.0, 0.4471], ["Si", 0.1667, 0.1667, 0.4471], ["Si", 0.3333, 0.5, 0.4471], ["Si", 0.5, 0.8333, 0.4471], ["Si", 0.5, 0.3333, 0.4471], ["Si", 0.6667, 0.6667, 0.4471], ["Si", 0.8333, 0.0, 0.4471], ["Si", 0.6667, 0.1667, 0.4471], ["Si", 0.8333, 0.5, 0.4471], ["Si", 0.0, 0.8333, 0.4471], ["Si", 0.0, 0.3333, 0.4471], ["C", 1.0, 0.5, 0.4331], ["C", 0.1667, 0.8333, 0.4331], ["C", 0.0, 0.0, 0.4331], ["C", 0.1667, 0.3333, 0.4331], ["C", 0.3333, 0.6667, 0.4331], ["C", 0.3333, 0.1667, 0.4331], ["C", 0.5, 0.5, 0.4331], ["C", 0.6667, 0.8333, 0.4331], ["C", 0.5, 1.0, 0.4331], ["C", 0.6667, 0.3333, 0.4331], ["C", 0.8333, 0.6667, 0.4331], ["C", 0.8333, 0.1667, 0.4331], ["Si", 1.0, 0.5, 0.3904], ["Si", 0.1667, 0.8333, 0.3904], ["Si", 0.0, 0.0, 0.3904], ["Si", 0.1667, 0.3333, 0.3904], ["Si", 0.3333, 0.6667, 0.3904], ["Si", 0.3333, 0.1667, 0.3904], ["Si", 0.5, 0.5, 0.3904], ["Si", 0.6667, 0.8333, 0.3904], ["Si", 0.5, 1.0, 0.3904], ["Si", 0.6667, 0.3333, 0.3904], ["Si", 0.8333, 0.6667, 0.3904], ["Si", 0.8333, 0.1667, 0.3904], ["C", 0.1667, 0.6667, 0.3762], ["C", 0.3333, 0.0, 0.3762], ["C", 0.1667, 0.1667, 0.3762], ["C", 0.3333, 0.5, 0.3762], ["C", 0.5, 0.8333, 0.3762], ["C", 0.5, 0.3333, 0.3762], ["C", 0.6667, 0.6667, 0.3762], ["C", 0.8333, 0.0, 0.3762], ["C", 0.6667, 0.1667, 0.3762], ["C", 0.8333, 0.5, 0.3762], ["C", 0.0, 0.8333, 0.3762], ["C", 0.0, 0.3333, 0.3762], ["H", 0.1667, 0.6667, 0.3521], ["H", 0.3333, 0.0, 0.3521], ["H", 0.1667, 0.1667, 0.3521], ["H", 0.3333, 0.5, 0.3521], ["H", 0.5, 0.8333, 0.3521], ["H", 0.5, 0.3333, 0.3521], ["H", 0.6667, 0.6667, 0.3521], ["H", 0.8333, 0.0, 0.3521], ["H", 0.6667, 0.1667, 0.3521], ["H", 0.8333, 0.5, 0.3521], ["H", 0.0, 0.8333, 0.3521], ["H", 0.0, 0.3333, 0.3521], ["Si", 0.0022, 0.5064, 0.0007], ["Si", 0.1654, 0.8324, 0.9999], ["Si", 0.0047, 0.0021, 0.0005], ["Si", 0.1689, 0.3351, 0.0002], ["Si", 0.3339, 0.6685, 0.9995], ["Si", 0.3341, 0.1685, 0.0], ["Si", 0.5009, 0.5041, 0.0], ["Si", 0.675, 0.836, 0.9994], ["Si", 0.4986, 0.0031, 0.9981], ["Si", 0.6719, 0.3342, 0.0013], ["Si", 0.8301, 0.6628, 0.0013], ["Si", 0.8309, 0.1666, 0.9983], ["C", 0.1687, 0.6695, 0.0148], ["C", 0.3321, 0.9995, 0.0138], ["C", 0.1684, 0.168, 0.0145], ["C", 0.3345, 0.5023, 0.0142], ["C", 0.5046, 0.8368, 0.0118], ["C", 0.5028, 0.3359, 0.0132], ["C", 0.6673, 0.6682, 0.015], ["C", 0.838, 0.0046, 0.0135], ["C", 0.6663, 0.165, 0.0139], ["C", 0.8352, 0.501, 0.0156], ["C", 0.9991, 0.8327, 0.0137], ["C", 0.9987, 0.3349, 0.0125], ["Si", 0.167, 0.6673, 0.0569], ["Si", 0.333, 0.9994, 0.0564], ["Si", 0.1669, 0.1667, 0.0567], ["Si", 0.3337, 0.5006, 0.0565], ["Si", 0.501, 0.8341, 0.0557], ["Si", 0.5004, 0.3339, 0.0563], ["Si", 0.6664, 0.6669, 0.057], ["Si", 0.8342, 0.0012, 0.0564], ["Si", 0.6665, 0.1658, 0.0565], ["Si", 0.8337, 0.5002, 0.0574], ["Si", 0.9999, 0.8332, 0.0566], ["Si", 0.9991, 0.3333, 0.056], ["C", 0.1667, 0.5, 0.0708], ["C", 0.3333, 0.8333, 0.0708], ["C", 0.1667, 1.0, 0.0708], ["C", 0.3333, 0.3333, 0.0708], ["C", 0.5, 0.6667, 0.0708], ["C", 0.5, 0.1667, 0.0708], ["C", 0.6667, 0.5, 0.0708], ["C", 0.8333, 0.8333, 0.0708], ["C", 0.6667, 1.0, 0.0708], ["C", 0.8333, 0.3333, 0.0708], ["C", 0.0, 0.6667, 0.0708], ["C", 0.0, 0.1667, 0.0708], ["Si", 0.1667, 0.5, 0.1134], ["Si", 0.3333, 0.8333, 0.1134], ["Si", 0.1667, 1.0, 0.1134], ["Si", 0.3333, 0.3333, 0.1134], ["Si", 0.5, 0.6667, 0.1134], ["Si", 0.5, 0.1667, 0.1134], ["Si", 0.6667, 0.5, 0.1134], ["Si", 0.8333, 0.8333, 0.1134], ["Si", 0.6667, 1.0, 0.1134], ["Si", 0.8333, 0.3333, 0.1134], ["Si", 0.0, 0.6667, 0.1134], ["Si", 0.0, 0.1667, 0.1134], ["C", 0.1667, 0.6667, 0.1276], ["C", 0.3333, 0.0, 0.1276], ["C", 0.1667, 0.1667, 0.1276], ["C", 0.3333, 0.5, 0.1276], ["C", 0.5, 0.8333, 0.1276], ["C", 0.5, 0.3333, 0.1276], ["C", 0.6667, 0.6667, 0.1276], ["C", 0.8333, 0.0, 0.1276], ["C", 0.6667, 0.1667, 0.1276], ["C", 0.8333, 0.5, 0.1276], ["C", 0.0, 0.8333, 0.1276], ["C", 0.0, 0.3333, 0.1276], ["Si", 0.1667, 0.6667, 0.1701], ["Si", 0.3333, 0.0, 0.1701], ["Si", 0.1667, 0.1667, 0.1701], ["Si", 0.3333, 0.5, 0.1701], ["Si", 0.5, 0.8333, 0.1701], ["Si", 0.5, 0.3333, 0.1701], ["Si", 0.6667, 0.6667, 0.1701], ["Si", 0.8333, 0.0, 0.1701], ["Si", 0.6667, 0.1667, 0.1701], ["Si", 0.8333, 0.5, 0.1701], ["Si", 0.0, 0.8333, 0.1701], ["Si", 0.0, 0.3333, 0.1701], ["C", 1.0, 0.5, 0.1842], ["C", 0.1667, 0.8333, 0.1842], ["C", 0.0, 0.0, 0.1842], ["C", 0.1667, 0.3333, 0.1842], ["C", 0.3333, 0.6667, 0.1842], ["C", 0.3333, 0.1667, 0.1842], ["C", 0.5, 0.5, 0.1842], ["C", 0.6667, 0.8333, 0.1842], ["C", 0.5, 1.0, 0.1842], ["C", 0.6667, 0.3333, 0.1842], ["C", 0.8333, 0.6667, 0.1842], ["C", 0.8333, 0.1667, 0.1842], ["Si", 1.0, 0.5, 0.2268], ["Si", 0.1667, 0.8333, 0.2268], ["Si", 0.0, 0.0, 0.2268], ["Si", 0.1667, 0.3333, 0.2268], ["Si", 0.3333, 0.6667, 0.2268], ["Si", 0.3333, 0.1667, 0.2268], ["Si", 0.5, 0.5, 0.2268], ["Si", 0.6667, 0.8333, 0.2268], ["Si", 0.5, 1.0, 0.2268], ["Si", 0.6667, 0.3333, 0.2268], ["Si", 0.8333, 0.6667, 0.2268], ["Si", 0.8333, 0.1667, 0.2268], ["C", 0.1667, 0.6667, 0.2411], ["C", 0.3333, 0.0, 0.2411], ["C", 0.1667, 0.1667, 0.2411], ["C", 0.3333, 0.5, 0.2411], ["C", 0.5, 0.8333, 0.2411], ["C", 0.5, 0.3333, 0.2411], ["C", 0.6667, 0.6667, 0.2411], ["C", 0.8333, 0.0, 0.2411], ["C", 0.6667, 0.1667, 0.2411], ["C", 0.8333, 0.5, 0.2411], ["C", 0.0, 0.8333, 0.2411], ["C", 0.0, 0.3333, 0.2411], ["H", 0.1667, 0.6667, 0.2652], ["H", 0.3333, 0.0, 0.2652], ["H", 0.1667, 0.1667, 0.2652], ["H", 0.3333, 0.5, 0.2652], ["H", 0.5, 0.8333, 0.2652], ["H", 0.5, 0.3333, 0.2652], ["H", 0.6667, 0.6667, 0.2652], ["H", 0.8333, 0.0, 0.2652], ["H", 0.6667, 0.1667, 0.2652], ["H", 0.8333, 0.5, 0.2652], ["H", 0.0, 0.8333, 0.2652], ["H", 0.0, 0.3333, 0.2652], ["O", 0.9441, 0.8223, 0.9136], ["Be", 0.1402, 0.2823, 0.7904], ["Be", 0.3933, 0.6861, 0.6852], ["O", 0.2608, 0.6592, 0.8501], ["O", 0.8021, 0.3196, 0.6995], ["O", 0.0071, 0.9979, 0.9623], ["O", 0.9102, 0.1245, 0.8496], ["O", 0.0298, 0.1111, 0.7978], ["O", 0.6935, 0.3596, 0.8596], ["O", 0.4867, 0.2407, 0.7063], ["O", 0.0002, 0.5351, 0.9636], ["O", 0.8154, 0.1759, 0.6533], ["Be", 0.1783, 0.7567, 0.6864], ["O", 0.7923, 0.8069, 0.7037], ["Be", 0.18, 0.0158, 0.6702], ["O", 0.5196, 0.5322, 0.9635], ["O", 0.2629, 0.9758, 0.805], ["Al", 0.9298, 0.1405, 0.7418], ["O", 0.4212, 0.0387, 0.8607], ["Be", 0.4791, 0.6782, 0.7623], ["Al", 0.1582, 0.4664, 0.7404], ["O", 0.5141, 0.0146, 0.6533], ["O", 0.2524, 0.0021, 0.9143], ["Be", 0.2126, 0.9816, 0.7359], ["O", 0.8199, 0.4484, 0.9186], ["Be", 0.3535, 0.3397, 0.8316], ["O", 0.7153, 0.837, 0.9631], ["Al", 0.1688, 0.3379, 0.9267], ["Al", 0.4864, 0.3341, 0.6735], ["Al", 0.6934, 0.4101, 0.8208], ["O", 0.5185, 0.4386, 0.7516], ["Be", 0.2156, 0.3766, 0.684], ["Al", 0.3046, 0.5636, 0.8232], ["O", 0.1197, 0.4239, 0.7018], ["O", 0.0187, 0.1715, 0.9153], ["Al", 0.8804, 0.1167, 0.8867], ["Be", 0.8373, 0.5106, 0.9506], ["Be", 0.4884, 0.5178, 0.9287], ["O", 0.9491, 0.8329, 0.807], ["O", 0.8225, 0.3712, 0.8018], ["O", 0.3358, 0.357, 0.6996], ["Be", 0.4273, 0.507, 0.722], ["O", 0.0578, 0.6488, 0.8117], ["O", 0.5473, 0.2004, 0.9138], ["O", 0.522, 0.4961, 0.6524], ["O", 0.3285, 0.1728, 0.6535], ["O", 0.7466, 0.9009, 0.8106], ["O", 0.1529, 0.8228, 0.962], ["Al", 0.0059, 0.9565, 0.7767], ["O", 0.9631, 0.4723, 0.6552], ["Be", 0.3818, 0.3126, 0.7695], ["O", 0.0134, 0.9985, 0.6552], ["Al", 0.642, 0.4052, 0.7305], ["O", 0.636, 0.6397, 0.9173], ["O", 0.1478, 0.4884, 0.9177], ["Al", 0.1714, 0.6484, 0.9424], ["Al", 0.8449, 0.4003, 0.883], ["O", 0.345, 0.5498, 0.7455], ["O", 0.6163, 0.2427, 0.75], ["Be", 0.8973, 0.0509, 0.8207], ["O", 0.3104, 0.3238, 0.7985], ["O", 0.8083, 0.6368, 0.9643], ["O", 0.7041, 0.8355, 0.6548], ["Al", 0.2606, 0.9008, 0.8829], ["O", 0.6888, 0.5628, 0.8063], ["Al", 0.5851, 0.874, 0.7933], ["O", 0.1877, 0.0422, 0.704], ["Al", 0.8576, 0.5294, 0.6797], ["O", 0.6354, 0.3083, 0.6532], ["O", 0.7067, 0.3437, 0.9651], ["O", 0.3308, 0.164, 0.9636], ["O", 0.5475, 0.2443, 0.808], ["O", 0.5731, 0.0292, 0.8029], ["O", 0.8151, 0.1471, 0.96], ["Al", 0.8631, 0.0154, 0.9418], ["O", 0.614, 0.0556, 0.7084], ["O", 0.3346, 0.457, 0.8494], ["Be", 0.7623, 0.8169, 0.7378], ["Al", 0.6846, 0.2045, 0.7842], ["Be", 0.6831, 0.6724, 0.9514], ["Al", 0.6625, 0.6598, 0.6791], ["Al", 0.767, 0.7473, 0.8215], ["O", 0.139, 0.4357, 0.8039], ["O", 0.9212, 0.1308, 0.7008], ["O", 0.7972, 0.5575, 0.75], ["O", 0.1754, 0.8551, 0.6574], ["O", 0.1267, 0.8096, 0.8562], ["O", 0.0164, 0.66, 0.7017], ["Be", 0.7143, 0.1932, 0.7285], ["Al", 0.7805, 0.7787, 0.896], ["O", 0.7791, 0.9463, 0.9059], ["O", 0.4106, 0.2904, 0.8608], ["O", 0.6509, 0.7069, 0.7601], ["O", 0.6803, 0.502, 0.6955], ["O", 0.4494, 0.6887, 0.8005], ["Be", 0.1016, 0.6515, 0.8453], ["Al", 0.0103, 0.4864, 0.7937], ["O", 0.7954, 0.1724, 0.7567], ["O", 0.3336, 0.643, 0.6539], ["O", 0.3502, 0.4066, 0.911], ["O", 0.8235, 0.6493, 0.6542], ["Al", 0.1813, 0.5865, 0.8849], ["Al", 0.5193, 0.2226, 0.8749], ["Al", 0.9859, 0.664, 0.7415], ["O", 0.7582, 0.7296, 0.8592], ["O", 0.5237, 0.846, 0.7546], ["Al", 0.0856, 0.9133, 0.937], ["O", 0.0705, 0.8543, 0.7531], ["O", 0.1293, 0.3181, 0.6542], ["O", 0.3094, 0.1745, 0.7496], ["Al", 0.8663, 0.9628, 0.6807], ["O", 0.3601, 0.9826, 0.7385], ["O", 0.3169, 0.67, 0.9635], ["Al", 0.9581, 0.3083, 0.6797], ["Al", 0.1065, 0.8322, 0.8176], ["Be", 0.6668, 0.5747, 0.7693], ["O", 0.0936, 0.2887, 0.7546], ["Be", 0.373, 0.3969, 0.8771], ["Al", 0.6495, 0.1584, 0.6743], ["Be", 0.2997, 0.202, 0.7145], ["O", 0.2294, 0.7467, 0.9063], ["O", 0.5021, 0.6397, 0.6985], ["O", 0.0559, 0.5465, 0.7553], ["O", 0.8879, 0.9635, 0.7502], ["Al", 0.4055, 0.093, 0.9393], ["Al", 0.4566, 0.905, 0.7252], ["Al", 0.7273, 0.2547, 0.9321], ["Be", 0.4462, 0.1489, 0.7382], ["O", 0.3226, 0.7681, 0.7012], ["Al", 0.4341, 0.0592, 0.8191], ["O", 0.4945, 0.0242, 0.9615], ["O", 0.1744, 0.3326, 0.9646], ["O", 0.0091, 0.5168, 0.867], ["O", 0.8022, 0.2247, 0.8975]]}, "definitions": "The barrier for holes is the channel's valence edge less the insulator's, and that for electrons is the insulator's conduction edge less the channel's. By our own rule, the glass's valence edge passes over one filled level for every 20 anions, which in oxides usually puts it 0.2 to 0.7 eV under the highest, and with nitrogen can put it further. Its conduction edge passes over up to as many empty levels that are spread over fewer than ten atoms.", "run_times": ["r²SCAN and HSE06 on the channel's crystal (8 atoms): 8 s on 16 vCPUs (Intel Xeon).", "melt, quench and vibrations of the glass with PET-MAD, 6 runs (131 atoms): 3,506 to 3,653 s each on 4 vCPUs (AMD EPYC).", "r²SCAN relaxation of the glass in the DFT code, 6 runs (131 atoms): 141 to 347 s each on 16 vCPUs (AMD EPYC, Intel Xeon).", "levels of the glass in the DFT code, once with HSE06 and twice with dielectric-dependent PBE0, 6 runs (131 atoms): 194 to 247 s each on 16 vCPUs (AMD EPYC, Intel Xeon).", "melt and quench of the insulator on the channel with PET-MAD, 10 runs (302 atoms): 880 to 2,530 s each on 16 vCPUs (AMD EPYC, Intel Xeon).", "r²SCAN relaxation of the stack in the DFT code, 10 runs (398 atoms): 113 to 286 s each on 16 vCPUs (AMD EPYC, Intel Xeon)."]}